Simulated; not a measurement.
{"formula": "BaPdO3", "space_group": "P6_3cm", "property": "dielectric response", "method": {"name": "r²SCAN perturbation theory, at 0 K", "program": "dft", "known_error": "In our tests against measurements, in r²SCAN, electronic permittivities over 5, in transition metals' compounds, were typically 16% too high (12 crystals), and static ones under 20 in those compounds were 13% off (10, mostly measured at room temperature)."}, "notes": ["The indices and the reflectance, at normal incidence, hold well below the gap and above the vibrations, and the polarisability is by Clausius and Mossotti's relation. A single permittivity is a mean over directions, and the single index and the reflectance follow from the mean electronic permittivity. The principal indices are listed lowest first, and the birefringence is their spread.", "Tensors have x along a and y in the plane of a and b, and a Born tensor is that of the atom at its site's listed position, with a row for each direction of the field. An element's sites are numbered in the structure's order.", "The listed frequencies are harmonic, at Γ and transverse, with each degenerate set given once. Stability away from Γ wasn't calculated.", "The static permittivity is for a cell that keeps its shape, so it leaves out any part from a piezoelectric strain.", "The remaining notes are on the crystal's structure and ground state.", "In our tests on compounds of Rh, Ir, Pd, Pt or Au with oxygen or a halogen, the gap in r²SCAN was typically 30 to 50% narrower than HSE06's, which may itself be too wide."], "caution": "Some of these results are doubtful; see the notes after them.", "structure": {"cell": {"a": 9.858, "c": 5.367}, "sites": [["Ba", "6c", 0.3343, 0, 0], ["Pd", "2a", 0, 0, 0.1353], ["Pd", "4b", "1/3", "2/3", 0.3542], ["O", "6c", 0.1528, 0, 0.3833], ["O", "12d", 0.1809, 0.5138, 0.6063]], "relaxed_in": "r²SCAN", "starting_structure": "a guess, made by putting other elements into another crystal's structure, and relaxing or resizing it with learned potentials"}, "values": {"static_permittivity": 14.3, "electronic_permittivity": 5.36, "ionic_permittivity": 8.95, "refractive_index": 2.31, "principal_refractive_indices": [2.049, 2.049, 2.77], "birefringence": 0.721, "reflectance_below_the_gap": 0.157, "electronic_polarisability_Å3_per_formula_unit": 10.6, "static_permittivity_tensor": [[11.4, 0, 0], [0, 11.4, 0], [0, 0, 20.1]], "electronic_permittivity_tensor": [[4.2, 0, 0], [0, 4.2, 0], [0, 0, 7.67]], "born_charges_e": [{"site": "Ba", "mean": 2.94, "tensor": [[3.14, 0, -0.35], [0, 3.17, 0], [0.03, 0, 2.5]]}, {"site": "Pd1", "mean": 2.85, "tensor": [[1.47, 0, 0], [0, 1.47, 0], [0, 0, 5.61]]}, {"site": "Pd2", "mean": 2.83, "tensor": [[1.43, 0.01, 0], [-0.01, 1.43, 0], [0, 0, 5.63]]}, {"site": "O1", "mean": -1.93, "tensor": [[-2.07, 0, 0.29], [0, -1.0, 0], [0.19, 0, -2.71]]}, {"site": "O2", "mean": -1.92, "tensor": [[-1.28, -0.44, 0.13], [-0.42, -1.78, 0.21], [0.08, 0.15, -2.71]]}], "infrared_active_frequencies_cm-1": [68, 71, 74, 88, 121, 124, 147, 219, 305, 314, 381, 393, 434, 459, 461, 467, 471, 525, 558, 595, 598, 602], "permittivity_that_each_adds": [0.16, 0.34, 2.27, 0.04, 0.03, 3.69, 0.01, 0.0, 0.0, 0.0, 0.1, 0.01, 0.0, 1.68, 0.02, 0.0, 0.02, 0.0, 0.56, 0.0, 0.01, 0.0], "other_optical_frequencies_cm-1": [45, 71, 72, 83, 88, 100, 110, 125, 128, 146, 147, 159, 214, 220, 289, 297, 302, 312, 390, 393, 393, 396, 429, 440, 457, 463, 483, 486, 492, 520, 522, 562, 564, 591, 596, 597], "highest_polar_longitudinal_frequency_cm-1": 617}, "ground_state": {"method": "r²SCAN", "program": "dft", "energy_above_hull_meV_per_atom": 0, "magnetic_order": "none"}, "notes_on_the_results": {"notes": ["The k-mesh may be coarse for the vibrations. It wasn't refined further, since a small error in their forces would change the static permittivity by under 4%.", "Of the 8.95 that the ions add to the mean permittivity, 3.69 comes from the vibration at 124 cm⁻¹ (kinetic energy 56% Ba, 31% Pd and 14% O), 2.27 from that at 74 cm⁻¹ (52% Ba, 35% Pd and 13% O) and 1.68 from that at 459 cm⁻¹ (71% O and 29% Pd). The lowest vibration that adds 0.1 or more is at 68 cm⁻¹ (69% Pd and 26% O), and adds 0.16. The polar vibrations' mean frequency, weighted by what each adds and taken over inverse squares, is 108 cm⁻¹.", "The lowest optical vibration's kinetic energy is 69% Pd and 29% O, and the highest one's 100% O."]}, "run_times": {"this_property": ["r²SCAN DFPT Γ-point phonons, permittivity and Born charges with their ground state (30 atoms, 45 k-points, further k-points of its own for the field's response): 4.1 min on 16 vCPUs (Intel Xeon)."]}}